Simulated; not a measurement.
{"step": "MoO2(acac)2* → MoO(acac)2* + O*", "covered_by": "H*, 16 in the cell, or 9.1 a nm²", "abbreviations": {"acac": "acetylacetonate, C5H7O2"}, "face": "Mo(110)", "about": "Part of a network of reactions for the thermal atomic layer deposition of Mo on itself. The slab was cut from the crystal at rev-vdW-DF2's lattice (a = 3.149 Å), and is 6.7 Å thick, with its lowest 50% of atoms held. In rev-vdW-DF2's tests of this slab with Cl, CO and an adatom, a finer k-mesh than the energies' moved an energy of adsorption by up to 0.03 eV (1.5%), a wider cell (where the site was the same) by 0.02 eV (0.8%), and more held layers by 0.02 eV (0.9%), where the percentages are of those energies' mean size. ", "method": "Plane-wave PAW DFT in our DFT code. rev-vdW-DF2 made the structures and vibrations, from starts that learned potentials proposed, and r²SCAN+rVV10, optB88-vdW and RPBE are single points on those structures. optB88-vdW is close kin to rev-vdW-DF2, so their agreement shows little. RPBE has no dispersion, so it binds large fragments too weakly, to the slab and to each other. A star marks what is adsorbed. Energies are electronic, with no zero-point energy unless they say so. PET-MAD ran with D3 dispersion. The slab is Mo100, with its lowest 50 atoms held, in a cell of 1.75 nm² by 25 Å, with a dipole correction. Its k-mesh is 2×2 shifted for structures and 3×3 for energies, which are extrapolated from a Gaussian smearing of 0.2 eV. Each energy had a search for lower electronic states. rev-vdW-DF2's also tested for a magnet, and the other methods have spin only where it found one. In a bond or a structure the slab's atoms are marked (s) and the layer's (l), and z is from the slab's highest atom under the layer alone. Atoms count as bonded within 1.22 times the sum of their covalent radii plus 0.1 Å, and hollows of different stacking aren't told apart. Wavenumbers are with the slab held still, so by the reduced mass the stretch of a bond to one of its atoms is too low, by up to about half where that atom is much the lighter. The layer is held still too, so the stretch of a heavy atom's bond to one of its light atoms can be several times too low. The layer's copies are spectators, and whatever the equation names is added to them. Every structure has that same count, which stay whole on the slab but are arranged anew, and its energy is taken against the layer alone, as its own search arranged it, which needn't be the lowest way. What is added can squeeze the spectators into the rest of a small cell, which can cost more than on a wide face at this coverage. Only a metal atom that is added, bare or in a complex, may bond to spectators, and not if one of its ligands is their like. Any other bond to one counts as another species, and so as another step. Whether such a layer would form, or last at a process's temperature, isn't tested here. Each reactant and product is at its lowest found, in a cell of its own with the whole layer. But MoO2(acac)2* was sought by landing the free molecule, so a lower form may lie behind a barrier. A path may pass through such a form, and the values still count from the given one.", "the_layer_alone_in_rev-vdW-DF2": {"copies_by_their_bonds": {"H to 3 Mo": 16}}, "search": "The learned potential PET-MAD began 18 scans and 40 guesses with the bonds half made, tried tops in 64 further arrangements of the spectators, and refined the lowest. DFT tried 2 of its lowest paths, and a lower one may exist. Moves between sites, of the spectators too, are taken to be faster than the step.", "known_errors": ["Against 15 barriers of small molecules on Ru, Rh, Ir and NiAl, derived from measurements (three are those of functionals that match molecular beams, one of them RPBE), the mean absolute error was 0.41 eV (46% of the mean size) in rev-vdW-DF2, 0.50 (55%) in r²SCAN+rVV10, 0.35 (39%) in optB88-vdW and 0.16 (18%) in RPBE. On average rev-vdW-DF2 put the 7 from the gas 0.56 eV (77%) too low, the 5 splittings on the surface 0.29 eV (31%) too low and the 3 recombinations 0.28 eV (22%) too high. In rev-vdW-DF2, 29 differences between them of over 0.2 eV (0.87 on average) were 58% off, and 86% had the right sign. So rev-vdW-DF2 missed our pass mark (0.2 eV and 25%, with differences under 50% off and 85% right in sign). RPBE met it. Trends between faces are barely tested. No measured case had a halogen, a precursor or a large ligand, or was on Mo or a silicide.", "In all 26 whole reactions that were checked against tabulated enthalpies (of metal halides, carbonyls and RuO₄), all four methods put the way from the gaseous precursor to the film too far uphill, by a mean 1.6 to 1.9 eV a molecule (47% to 57% of the mean size). Their spread doesn't show this error, and how it's shared among the steps is unknown.", "That check is of clean faces. Among spectators only two values were checked, water's binding among O on Ru and CO's barrier to burning among O on Rh (with 0.44 of a layer, against the measured 0.5), and the mean absolute error was 0.18 eV (20% of the mean size) in rev-vdW-DF2, 0.33 (37%) in r²SCAN+rVV10, 0.18 (21%) in optB88-vdW and 0.27 (30%) in RPBE. These are too few for a pass.", "A lower arrangement may exist. A fragment that is no step's reactant has seldom had such a start.", "Of 161 random states and tops on covered faces, a search twice as long from another seed found one lower by over 0.1 eV for 29 (18%), by 1.12 eV at most, and only a higher one for 25. It found one for 1 of the 2 that had none.", "In 14 random cases with no spin in the narrower cells, VASP's r²SCAN+rVV10 gave the saddles' heights over their two ends within 0.008 eV of this program's on average (1.0% of their mean size), and 0.04 eV at worst."], "outcome": "On the lowest proposed path DFT couldn't converge this step's saddle, so the barrier is only an estimate, which may be too high or too low. The top is no stationary point: DFT relaxed it with its reacting coordinates held where PET-MAD's path was highest, and with springs on any other bond within the adsorbate that was about to part. ", "top_above_the_free_molecule_eV": {"clean": {"rev-vdW-DF2": -5.81, "r²SCAN+rVV10": -6.43, "optB88-vdW": -5.75, "RPBE": -2.28}}, "entrance": "PET-MAD pressed the molecule through the layer onto the slab and lifted it off in several ways, and DFT relaxed only the highest point of the lowest one or two, with the height of its centre held and springs that keep its bonds from stretching far, which can raise it. A point whose layer then moved by over 0.8 Å is passed over, so the easiest way in may be lower. It lay 3.2 Å from the slab, and at -0.81 eV against the free molecule in rev-vdW-DF2. So no clear barrier over the gas was seen, but the potential may hide one further in. In rev-vdW-DF2 it takes 0.5 eV/Å to hold it there, so it's on a steep slope, and the top lies elsewhere.", "in_rev-vdW-DF2": {"apart": {"MoO2(acac)2*": "Mo to 4 Mo; C to 1 Mo (×2); O to 1 Mo; O to 3 Mo (×2)"}, "at_the_top": {"bonds_to_the_slab_Å": {"Mo1–Mo(s)": [2.62, 2.7, 3.34], "C8–Mo(s)": [2.51, 2.52], "C10–Mo(s)": [2.2], "O15–Mo(s)": [2.1], "O30–Mo(s)": [2.02, 2.08, 2.16], "O31–Mo(s)": [2.04, 2.1, 2.13]}, "own_bonds_Å": {"C2–C6": 1.5, "Mo1–O7": 2.01, "C6–O7": 1.31, "C6–C8": 1.43, "C8–C10": 1.49, "C10–C11": 1.51, "Mo1–O15": 2.13, "C10–O15": 1.42, "C16–C20": 1.5, "Mo1–O21": 2.01, "C20–O21": 1.3, "C20–C22": 1.39, "C22–C24": 1.4, "C24–C25": 1.5, "Mo1–O29": 2.03, "C24–O29": 1.29, "Mo1–O31": 2.2}, "bader_charge_e": -2.54, "bader_charges_e": {"Mo1": 1.61, "C2": 0.03, "C6": 0.61, "O7": -1.12, "C8": -0.24, "C10": 0.27, "C11": 0.04, "O15": -1.09, "C16": 0.02, "C20": 0.68, "O21": -1.12, "C22": -0.02, "C24": 0.72, "C25": 0.02, "O29": -1.11, "O30": -1.1, "O31": -1.08}, "work_function_eV": {"the_layer_alone": 4.84, "with_it": 3.91}, "wavenumbers_cm-1": "39 50 54 60 84 95 99 107 115 123 148 157 173 175 184 187 208 233 240 244 252 266 277 294 305 361 378 391 402 406 422 428 449 465 472 501 522 543 564 572 635 650 660 773 783 809 895 934 935 937 989 997 1001 1006 1010 1017 1023 1062 1145 1166 1175 1278 1299 1333 1346 1348 1349 1350 1360 1402 1409 1413 1415 1419 1427 1429 1434 1485 1524 2900 2923 2923 2928 2978 2993 2994 2996 3009 3020 3044 3048 3048 3118", "to_the_nearest_spectators_Å": ["H5–H(l) 2.33", "H13–H(l) 2.39", "C10–H(l) 2.48"]}}, "notes": ["The two faces' tops are bound in unlike ways, so their difference includes a change of path."], "doubts": ["Some of these results are doubtful; see the notes after them."], "notes_on_the_results": {"doubts": ["In rev-vdW-DF2 1 of 4 starts of MoO2(acac)2* on the clean face didn't stay as they were. The lowest of those became MoO(acac)2* + O*, 0.04 eV below the given state, which may be short-lived."]}, "run_times": ["a search for a fragment's layers with the learned potential PET-MAD (142 atoms): 2,122 s on 16 vCPUs (AMD EPYC).", "anneals by molecular dynamics, and relaxations with a learned potential, and not DFT (116 atoms): 119 s on one shared H100.", "relaxations with a learned potential, and not DFT (116 atoms): 2 s on one shared H100.", "rev-vdW-DF2 relaxation of a slab in our DFT code, 4 runs (116 atoms): 77 to 88 s each on 16 vCPUs (AMD EPYC).", "rev-vdW-DF2 single point on a slab in our DFT code, with a search for lower electronic states, 3 runs (116 to 147 atoms): 43 to 2,020 s each on 16 vCPUs (AMD EPYC, Intel Xeon).", "a search for a fragment's poses with the learned potential PET-MAD (131 atoms): 2,301 s on 16 vCPUs (AMD EPYC).", "a search for a step's saddles with the learned potential PET-MAD, 2 runs (131 to 147 atoms): 2,487 to 2,551 s each on 16 vCPUs (AMD EPYC).", "a search for a fragment's poses among spectators with the learned potential PET-MAD (147 atoms): 2,275 s on 16 vCPUs (Intel Xeon).", "rev-vdW-DF2 search for a saddle and its ends in our DFT code, with the learned potential PET-MAD choosing the steps (147 atoms): 6,616 s on 16 vCPUs (AMD EPYC).", "a run of our DFT code that needed more memory (116 atoms): 374 s on 16 vCPUs (AMD EPYC).", "rev-vdW-DF2 single point on a slab in our DFT code, with a search for lower electronic states (116 atoms): 253 s on 32 vCPUs (AMD EPYC).", "r²SCAN+rVV10 single point on a slab in our DFT code, with a search for lower electronic states, 2 runs (116 to 147 atoms): 295 to 401 s each on 16 vCPUs (AMD EPYC).", "optB88-vdW single point on a slab in our DFT code, with a search for lower electronic states, 2 runs (116 to 147 atoms): 85 to 272 s each on 16 vCPUs (AMD EPYC, Intel Xeon).", "RPBE single point on a slab in our DFT code, with a search for lower electronic states, 2 runs (116 to 147 atoms): 61 to 144 s each on 16 vCPUs (AMD EPYC).", "rev-vdW-DF2 force constants of an adsorbate by finite differences in our DFT code, 6 runs (147 atoms): 1,151 to 2,272 s each on 16 vCPUs (AMD EPYC, Intel Xeon)."]}